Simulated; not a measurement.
{"formula": "Cu2BeSnSe4", "space_group": "I-4", "property": "Bader charges", "method": {"name": "r²SCAN, with Bader's analysis of the density", "program": "our DFT code", "known_error": "In our tests on over 100 crystals, our DFT code's and VASP's mean charges of an element differed by 0.01 e in the median, and by about 0.3 e at most, in perchlorates, where our DFT code's match a calculation with all the electrons."}, "notes": ["A Bader charge is not an oxidation state: in a salt it's usually smaller, and in an alloy it also counts how the atoms share the space.", "Our own script averages the atoms' charges, and gives any maximum of the density on a bond between two like atoms of a non-metal or metalloid to those atoms.", "The values leave out spin–orbit coupling.", "The remaining notes are on the crystal's structure and ground state.", "r²SCAN puts Cu's and Ag's filled d levels too high, so such a compound's gap is typically 0.6 to 1.1 eV too narrow, and can close."], "structure": {"cell": {"a": 5.593, "c": 11.016}, "sites": [["Cu", "2a", 0, 0, 0], ["Cu", "2c", 0, 0.5, 0.25], ["Be", "2b", 0, 0, 0.5], ["Sn", "2d", 0, 0.5, 0.75], ["Se", "8g", 0.224, 0.2507, 0.3871]], "relaxed_in": "r²SCAN", "starting_structure": "a calculated one, made by putting other elements into a structure from the Materials Project or the Crystallography Open Database and relaxing it with the learned potential PET-OMat"}, "values": {"mean_charges_e": {"Cu": 0.42, "Be": 1.63, "Sn": 1.23, "Se": -0.92}, "mean_basin_volumes_Å3": {"Cu": 15.2, "Be": 2.5, "Sn": 21.2, "Se": 29.5}}, "ground_state": {"method": "r²SCAN", "program": "our DFT code", "energy_above_hull_meV_per_atom": 18, "magnetic_order": "none"}, "run_times": {"this_property": ["Our DFT code, r²SCAN single point with Bader charges (8 atoms, 245 k-points): 22 s on 4 vCPUs (AMD EPYC)."]}}